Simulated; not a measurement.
{"formula": "AmOCl", "space_group": "P4/nmm", "property": "magnetic ordering temperature, exchange couplings and magnons", "method": {"name": "r²SCAN linear response, with a classical Monte Carlo", "program": "The DFT code and UppASD 6.0.2", "known_error": "Our tests had too few crystals with such spins to give its error, but a weak ferromagnet's temperature can be over ten times too high."}, "notes": ["These values belong to the calculated collinear order, which may well not be the real one, and another order would have others.", "The spins are turned slightly, with all the electrons free to relax, and the energy is mapped on E = −Σ J e·e over pairs of unit vectors, so a positive J favours parallel spins.", "The response is on a k-mesh of 1,183 points, with 72 empty bands and a smearing of 0.1 eV.", "The Curie–Weiss temperature is much rougher than an ordering temperature, and can have the wrong sign where couplings compete.", "The remaining notes are on the crystal's structure and ground state.", "Nearly all the compounds of Am from which the hull is built are copies of like elements' compounds, so a missing competing phase is likelier than usual.", "A partly filled 5f shell has several states in r²SCAN, and a calculation can end in one that is up to 0.1 eV per atom above the lowest, with another gap and another ranking of the magnetic orders. In our tests against measurement, r²SCAN bound trivalent americium too weakly, by about 0.8 eV for each Am atom, and tetravalent by 0.4. So it can make americium divalent where it really isn't.", "The ground state's moments on americium are the spins alone, without the orbital moments that spin–orbit coupling brings. In trivalent americium, the usual kind, the orbital moment cancels the spin, so americium may really have no moment.", "r²SCAN can give a metal moments that are too large, or that the real one lacks, and can choose the wrong order."], "caution": "Some of these results are doubtful; see the notes after them.", "values": {"curie_temperature_K": null}, "structure": {"origin_choice": 2, "cell": {"a": 3.973, "c": 6.937}, "sites": [["Am", "2c", 0.25, 0.25, 0.1755], ["O", "2a", 0.75, 0.25, 0], ["Cl", "2c", 0.25, 0.25, 0.6311]], "relaxed_in": "r²SCAN", "starting_structure": "a measured one from the Crystallography Open Database"}, "ground_state": {"method": "r²SCAN", "program": "dft", "energy_above_hull_meV_per_atom": 0, "magnetic_order": "ferromagnetic", "kind_of_order_is_decided_in_this_method": false}, "notes_on_the_results": {"notes": ["Because of the f moments of Am, none of the figures below is given as a value.", "An oxide or a halide without a gap is often a false metal, whose couplings can be far from the real crystal's.", "In this calculation it is a metal. Its spins are Am 5.99 μB, with what they induce around them. Spin–orbit coupling is left out, and the functional describes the f moments of Am badly, so what follows may be far from the truth.", "The chief couplings in meV, each with the first atom's number of such neighbours: Am–Am +3.13 (4 at 3.72 Å), +3.95 (4 at 3.97 Å), +0.36 (4 at 5.31 Å), +0.26 (4 at 5.62 Å), +0.08 (8 at 6.74 Å).", "All of one atom's couplings add up to: Am +32.4 meV. The model fades them out between 7 and 14 Å, and each sum is of the faded ones, though the chief couplings are given whole.", "In the model this order is stable against every small turn, so no spiral, canting or other order lies lower.", "In a classical Monte Carlo (UppASD) it orders at 93 K, against 125 K in mean field. The Curie–Weiss temperature is +125 K.", "Magnons, by UppASD's linear spin-wave theory without anisotropy: their band is 16 meV wide, and the stiffness D of ħω = Dq² is 28 meV Å², the geometric mean of three principal values that run from 14 to 39. That is an exchange stiffness A of 1.2 pJ/m. The higher magnons would be broadened by the electrons' spin flips.", "The remaining notes are on the crystal's structure and ground state.", "The magnetic order is undecided, since the lowest states are too close to rank with confidence.", "r²SCAN puts the filled 5f levels of americium too high and the empty ones too low, which can close a gap, and then makes its magnetic order unreliable. Such salts are usually insulators, so the real crystal may well have a gap.", "Spin–orbit coupling takes the ground state's density of states at the Fermi level from 0.33 to 1.28 per eV per atom. So large a change may come from a sharp peak, and is then unreliable."]}, "run_times": {"this_property": ["r²SCAN single point (6 atoms, 128 k-points, spin-polarised, light settings): 13 s on 4 vCPUs (AMD EPYC).", "r²SCAN single point with exchange couplings (6 atoms, 1,183 k-points, spin-polarised): 8.2 min on 16 vCPUs (AMD EPYC).", "UppASD, classical Heisenberg Monte Carlo temperature scan with the model's ground state and spin waves (2 spins and 196 couplings per cell, supercells of some thousands of spins): 20 s on 16 vCPUs (AMD EPYC).", "Together these used 2.3 vCPU-hours."]}}